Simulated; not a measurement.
{"formula": "LaZn2AsN", "space_group": "Cmcm", "property": "optical response and colour of a metal", "method": {"name": "r²SCAN", "program": "dft", "known_error": "In our tests on 21 metals, its reflectance near 633 nm missed the measured one by 4 percentage points in the median, but by 19 to 28 in copper, TiN and AuAl₂, and in an earlier test by 38 in VN."}, "notes": ["The spectrum is that of independent particles, without local fields or spin–orbit coupling. The free electrons' damping isn't calculated, but taken as 0.1 eV. The transitions between bands are smeared by 0.1 eV, and their lifetimes, which would smooth peaks and dips, are left out.", "r²SCAN misplaces the f levels of La, so the transitions from or to them are unreliable.", "The lowest plasmon is taken as the first energy at which ε₁ rises through zero with an ε₂ under 2, or under 5 if that zero is sharp. The strongest peak of energy loss can lie far higher. Over 8 eV ε₁ often grazes zero, so the plasmon can be many eV wide, and another zero could have counted. Its energy hasn't been tested against measurement."], "values": {"unscreened_plasma_energy_of_free_electrons_eV": 5.02, "least_unscreened_plasma_energy_over_polarisations_eV": 1.41, "polarisation_of_plasmon_and_onset": "along c", "lowest_plasmon_eV": 13.64, "interband_onset_eV": null, "reflectance_percent": {"450 nm": 38, "550 nm": 37, "633 nm": 43, "650 nm": 44}, "permittivity_at_633_nm": {"ε1": 3.8, "ε2": 6.0}, "dip_in_reflectance": {"wavelength_nm": 560, "reflectance_percent": 37}, "interband_ε2": {"0.5 eV": 11, "0.75 eV": 9.0, "1 eV": 12, "1.25 eV": 9.6, "1.5 eV": 6.5, "2 eV": 5.8, "3 eV": 9.6, "5 eV": 9.1}, "colour_CIELAB": {"L*": 68, "a*": 3, "b*": 0, "C*": 3}, "sunlight_absorbed_by_an_opaque_piece_percent": 50, "daylight_through_a_10_nm_film_percent": 43, "width_of_hyperbolic_range_eV": 1.54, "absorption_of_a_small_sphere_in_water_um2_per_um3": {"400 to 700 nm": 17, "700 to 1350 nm": 5.9}, "mean_interband_ε2_from_800_to_2500_nm": 9.6}, "structure": {"cell": {"a": 3.826, "b": 11.26, "c": 7.94}, "sites": [["La", "4c", 0, 0.4575, 0.25], ["Zn", "8f", 0, 0.17, 0.0469], ["As", "4c", 0, 0.7317, 0.25], ["N", "4a", 0, 0, 0]], "relaxed_in": "r²SCAN", "starting_structure": "a calculated one from the Alexandria database"}, "ground_state": {"method": "r²SCAN", "program": "dft", "energy_above_hull_meV_per_atom": 68, "magnetic_order": "none"}, "notes_on_the_results": {"notes": ["A reflectance is a flat surface's at normal incidence, and the colour is that of its mirror reflection in daylight. They and ε are means over polarisations. The film is free-standing, and the sunlight is AM1.5G. The sphere is far smaller than the wavelength, and a value for a range is a mean over photon energy. The dip is the lowest clear local minimum from 390 to 750 nm, and its place is only rough.", "The crystal is so anisotropic that the film is calculated from the whole tensor of ε, and not from its mean. The film's value is the daylight that passes through flat grains which are much wider than the wavelength, averaged over all their orientations, for unpolarised light that falls face on. A single crystal 10 nm thick would pass 39 to 48%, depending on its orientation. A film whose grains are far smaller than its thickness would pass 44%, by Bruggeman's effective medium. We haven't tested either model of the grains against a measured film, and grains of a size between them can give a value outside both.", "The free electrons' plasma energy is 5.02 eV (4.6 along a, 1.4 along b and 7.2 along c). The plasmon is given for light polarised along c, where the crystal conducts best. That polarisation's ε₁ first rises through zero at 3.08 eV, but with an ε₂ of 7.9 that is too damped to count as a plasmon. The lowest zero that is sharp, or has little loss, is the plasmon at 13.64 eV.", "Up to 8 eV, the mean ε₂ of the transitions between bands has local peaks of 12 at 1.0 eV and 13 at 3.6 eV. For light polarised along c, the ε₂ of the transitions between bands is already over 1 at 0.3 eV, the lowest energy that is looked at, so no onset is given. A clear window, in which it stays under 1 just above the plasmon, is looked for only where the plasmon lies under 5 eV.", "At 633 nm, by axis, ε is 3.4 + 6.7i along a, 14 + 5.5i along b and −6.3 + 5.7i along c. Depending on the polarisation, it reflects 29% along a, 36% along b and 64% along c, a contrast of 35 points.", "Between 0.5 and 5 eV, a small sphere of it in water absorbs with its most prominent peak at 2.07 eV, where its cross-section for each volume is 18 μm² per μm³ and ε is −3.8 + 5.9i for the polarisation that absorbs most. By 5 eV that cross-section has risen further, to 53. The sphere's plasmon needs ε₁ near −3.5 and a small ε₂.", "From 0.44 eV to 1.98 eV the crystal is hyperbolic: ε₁ is negative for one polarisation and positive for another, and in both larger in size than ε₂. The loss matters least at 0.69 eV, where ε is −23 + 15i along a, 10 + 3.1i along b and −105 + 32i along c. Its lower end is set by the positive ε₁, and just beyond it ε is 4.0 + 4.5i along b. Its upper end is set by the negative ε₁, and just beyond it ε is −5.6 + 5.7i along c."]}, "run_times": {"this_property": ["r²SCAN single point with independent-particle optics (10 atoms, 400 k-points, 131 bands, k·p interpolation between the k-points): 3.0 min on 4 vCPUs (AMD EPYC)."]}}